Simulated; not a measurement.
{"formula": "CsKSn2Sb2", "space_group": "P3m1", "property": "electric field gradients and quadrupole couplings", "method": {"name": "r²SCAN+rVV10", "program": "dft", "known_error": "In our tests on 74 crystals, 83 quadrupole couplings of various elements lay typically 10% from the measured ones, and within 25% four times in five, though small ones can be far off."}, "notes": ["The gradients are for atoms at rest. Vzz is the tensor's principal value of largest size. A coupling is the size of eQVzz/h, for the isotope's tabulated quadrupole moment Q (Stone, IAEA, INDC(NDS)-0833, 2021). A site's number counts its element's sites in the structure's order.", "Spin–orbit coupling is left out, which can move the gradients at and beside Sn and Sb. In our tests it moved some heavy elements' by next to nothing, and Bi's in Bi₂Se₃ by over half.", "The remaining notes are on the crystal's structure and ground state.", "Without spin–orbit coupling, a narrow gap in r²SCAN+rVV10 of a compound of Sb, Te, Hg or Tl can be too wide as well as too narrow.", "With spin–orbit coupling a gap in r²SCAN+rVV10 is usually too narrow, so it needn't be nearer the real one than the gap without."], "structure": {"cell": {"a": 4.423, "c": 13.56}, "sites": [["Cs", "1a", 0, 0, 0], ["K", "1b", "1/3", "2/3", 0.5006], ["Sn", "1c", "2/3", "1/3", 0.2178], ["Sn", "1c", "2/3", "1/3", 0.6915], ["Sb", "1a", 0, 0, 0.3214], ["Sb", "1b", "1/3", "2/3", 0.795]], "relaxed_in": "r²SCAN+rVV10", "starting_structure": "a calculated one from the Open Quantum Materials Database"}, "values": {"sites": {"Cs": {"Vzz_1e21_V_per_m2": -9.05, "asymmetry": 0.0, "isotope": "133Cs", "quadrupole_coupling_size_MHz": 0.751, "highest_NQR_line_MHz": 0.161}, "K": {"Vzz_1e21_V_per_m2": -0.56, "asymmetry": 0.0, "isotope": "39K", "quadrupole_coupling_size_MHz": 0.822, "highest_NQR_line_MHz": 0.411}, "Sn1": {"Vzz_1e21_V_per_m2": -13.7, "asymmetry": 0.0}, "Sn2": {"Vzz_1e21_V_per_m2": -13.2, "asymmetry": 0.0}, "Sb1": {"Vzz_1e21_V_per_m2": -13.6, "asymmetry": 0.0, "Vzz_axis": "along c", "isotope": "121Sb", "quadrupole_coupling_size_MHz": 179, "highest_NQR_line_MHz": 53.7}, "Sb2": {"Vzz_1e21_V_per_m2": -14.7, "asymmetry": 0.0, "Vzz_axis": "along c", "isotope": "121Sb", "quadrupole_coupling_size_MHz": 193, "highest_NQR_line_MHz": 57.9}}}, "ground_state": {"method": "r²SCAN+rVV10", "program": "dft", "energy_above_hull_meV_per_atom": 0, "magnetic_order": "none"}, "notes_on_the_results": {"notes": ["By Löwdin's projections, Sb1's p orbital along the axis of Vzz holds 1.37 electrons, and the two across it 1.15 each on average; Sb2's p orbital along the axis of Vzz holds 1.28 electrons, and the two across it 1.10 each on average. These counts move charge from anions to cations, so they compare only between sites with like neighbours, and to about 0.03 electron. In our tests such counts followed large changes of a gradient, but not always those of about 10%."]}, "run_times": {"this_property": ["r²SCAN+rVV10 single point with electric field gradients (6 atoms, 225 k-points): 12 s on 4 vCPUs (AMD EPYC).", "r²SCAN+rVV10 single point (6 atoms, 225 k-points): 16 s on 4 vCPUs (AMD EPYC).", "Together these used 1.9 vCPU-minutes."]}}